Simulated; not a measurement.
{"series": "Ions by the loss of Me from SnH₃₋ₙMeₙ, in the gas", "what_changes": "the number of H ligands that Me replaces, n", "about": "These values are gathered from the members' own records, and the series may have further members that aren't given here. A pair of members is compared in the methods that have both. The methods disagree on it if two put it in opposite orders, each by more than any stated margin, and it's otherwise too close to tell if one is within that margin. Signs are counted likewise. A percentage is null where the mean size is within the margin. Agreement between methods doesn't show that they're right.", "quantities": [{"quantity": "the threshold at 0 K of dissociative attachment, with the electron on what is lost, in eV", "methods_and_checks": ["A threshold is the least energy that an electron has to bring for the parts at rest, with no barrier or resonance calculated, and a negative one means that the step gives out energy. Single points in PySCF, in a triple-zeta basis with diffuse functions (quadruple zeta for CCSD(T)), on ωB97X-D3(BJ) structures, with a shared spin–orbit shift and, unless the value is vertical, zero-point energy. A member may never have been made. Each ion has the lowest form that any start reached. Other isomers weren't searched for, and may lie lower. Thresholds of attachment aren't checked against measurements."], "members": [{"member": "e⁻ + SnH2Me → SnH2 + CH3⁻", "ωB97M-V": 1.68, "PBE0-D3(BJ)": 1.83, "r²SCAN-D4": 1.83, "B2GP-PLYP-D3(BJ)": 1.72, "CCSD(T)": 1.64}, {"member": "e⁻ + SnHMe2 → SnHMe + CH3⁻", "ωB97M-V": 1.67, "PBE0-D3(BJ)": 1.82, "r²SCAN-D4": 1.8, "B2GP-PLYP-D3(BJ)": 1.69, "CCSD(T)": 1.63}, {"member": "e⁻ + SnMe3 → SnMe2 + CH3⁻", "ωB97M-V": 1.61, "PBE0-D3(BJ)": 1.76, "r²SCAN-D4": 1.74, "B2GP-PLYP-D3(BJ)": 1.62, "CCSD(T)": 1.58}], "agreement": {"margin": 0.05, "all methods": {"on_each_member's_sign": {"agree": 3, "disagree": 0}, "on_each_pair's_order": {"agree": 1, "disagree": 0, "too_close_to_tell": 2}}, "PBE0-D3(BJ) against ωB97M-V": {"on_each_member's_sign": {"agree": 3, "disagree": 0}, "on_each_pair's_order": {"agree": 2, "disagree": 0, "too_close_to_tell": 1}, "mean_difference": 0.15, "mean_absolute_difference_as_percent_of_the_mean_size": 9.1, "mean_absolute_difference_in_changes_between_members_as_percent_of_their_mean_size": null}, "r²SCAN-D4 against ωB97M-V": {"on_each_member's_sign": {"agree": 3, "disagree": 0}, "on_each_pair's_order": {"agree": 2, "disagree": 0, "too_close_to_tell": 1}, "mean_difference": 0.137, "mean_absolute_difference_as_percent_of_the_mean_size": 8.3, "mean_absolute_difference_in_changes_between_members_as_percent_of_their_mean_size": null}, "B2GP-PLYP-D3(BJ) against ωB97M-V": {"on_each_member's_sign": {"agree": 3, "disagree": 0}, "on_each_pair's_order": {"agree": 2, "disagree": 0, "too_close_to_tell": 1}, "mean_difference": 0.0233, "mean_absolute_difference_as_percent_of_the_mean_size": 1.4, "mean_absolute_difference_in_changes_between_members_as_percent_of_their_mean_size": null}, "CCSD(T) against ωB97M-V": {"on_each_member's_sign": {"agree": 3, "disagree": 0}, "on_each_pair's_order": {"agree": 1, "disagree": 0, "too_close_to_tell": 2}, "mean_difference": -0.0367, "mean_absolute_difference_as_percent_of_the_mean_size": 2.2, "mean_absolute_difference_in_changes_between_members_as_percent_of_their_mean_size": null}}}, {"quantity": "the threshold at 0 K of dissociative ionisation, in eV", "methods_and_checks": ["A threshold is the least energy that an electron has to bring for the parts at rest, with no barrier or resonance calculated, and a negative one means that the step gives out energy. Single points in PySCF, in a triple-zeta basis with diffuse functions (quadruple zeta for CCSD(T)), on ωB97X-D3(BJ) structures, with a shared spin–orbit shift and, unless the value is vertical, zero-point energy. A member may never have been made. Each ion has the lowest form that any start reached. Other isomers weren't searched for, and may lie lower. The check that follows covers only the members that are marked as within it. On 16 measured thresholds of dissociative ionisation (of halomethanes, three hydrides and three carbonyls), ωB97M-V is off by a mean of 0.25 eV (2.1%), which passes the limit of 3% that was set beforehand, as do its trends."], "members": [{"member": "e⁻ + SnH2Me → SnH2⁺ (as loosely held pieces) + CH3 + 2 e⁻", "note": "SnH2⁺ has 2 stretched or broken Sn–H bonds (2.47 Å) and 1 new H–H contact at a bonding distance (0.76 Å). Without the long bonds, its pieces are Sn (Hirshfeld charge +0.86) and H2 (Hirshfeld charge +0.14). So this value isn't comparable with an intact ion's.", "ωB97M-V": 9.45, "PBE0-D3(BJ)": 9.51, "r²SCAN-D4": 9.51, "B2GP-PLYP-D3(BJ)": 9.29, "CCSD(T)": 9.44}, {"member": "e⁻ + SnHMe2 → SnHMe⁺ (rearranged) + CH3 + 2 e⁻", "note": "SnHMe⁺ has 1 stretched or broken Sn–H bond (2.51 Å) and 1 new C–H contact at a bonding distance (1.10 Å). So this value isn't comparable with an intact ion's.", "ωB97M-V": 8.85, "PBE0-D3(BJ)": 8.9, "r²SCAN-D4": 8.88, "B2GP-PLYP-D3(BJ)": 8.74, "CCSD(T)": 8.9}, {"member": "e⁻ + SnMe3 → SnMe2⁺ + CH3 + 2 e⁻", "ωB97M-V": 9.32, "PBE0-D3(BJ)": 9.26, "r²SCAN-D4": 9.16, "B2GP-PLYP-D3(BJ)": 9.24, "CCSD(T)": 9.4}], "agreement": {"margin": 0.05, "all methods": {"on_each_member's_sign": {"agree": 3, "disagree": 0}, "on_each_pair's_order": {"agree": 2, "disagree": 0, "too_close_to_tell": 1}}, "PBE0-D3(BJ) against ωB97M-V": {"on_each_member's_sign": {"agree": 3, "disagree": 0}, "on_each_pair's_order": {"agree": 3, "disagree": 0}, "mean_difference": 0.0167, "mean_absolute_difference_as_percent_of_the_mean_size": 0.6, "mean_absolute_difference_in_changes_between_members_as_percent_of_their_mean_size": 20.0}, "r²SCAN-D4 against ωB97M-V": {"on_each_member's_sign": {"agree": 3, "disagree": 0}, "on_each_pair's_order": {"agree": 3, "disagree": 0}, "mean_difference": -0.0233, "mean_absolute_difference_as_percent_of_the_mean_size": 0.9, "mean_absolute_difference_in_changes_between_members_as_percent_of_their_mean_size": 36.7}, "B2GP-PLYP-D3(BJ) against ωB97M-V": {"on_each_member's_sign": {"agree": 3, "disagree": 0}, "on_each_pair's_order": {"agree": 2, "disagree": 0, "too_close_to_tell": 1}, "mean_difference": -0.117, "mean_absolute_difference_as_percent_of_the_mean_size": 1.3, "mean_absolute_difference_in_changes_between_members_as_percent_of_their_mean_size": 13.3}, "CCSD(T) against ωB97M-V": {"on_each_member's_sign": {"agree": 3, "disagree": 0}, "on_each_pair's_order": {"agree": 2, "disagree": 0, "too_close_to_tell": 1}, "mean_difference": 0.04, "mean_absolute_difference_as_percent_of_the_mean_size": 0.5, "mean_absolute_difference_in_changes_between_members_as_percent_of_their_mean_size": 15.0}}}, {"quantity": "the threshold at 0 K of dissociative attachment, with the electron on what remains, in eV", "methods_and_checks": ["A threshold is the least energy that an electron has to bring for the parts at rest, with no barrier or resonance calculated, and a negative one means that the step gives out energy. Single points in PySCF, in a triple-zeta basis with diffuse functions (quadruple zeta for CCSD(T)), on ωB97X-D3(BJ) structures, with a shared spin–orbit shift and, unless the value is vertical, zero-point energy. A member may never have been made. Each ion has the lowest form that any start reached. Other isomers weren't searched for, and may lie lower. Thresholds of attachment aren't checked against measurements."], "members": [{"member": "e⁻ + SnH2Me → SnH2⁻ + CH3", "ωB97M-V": 0.59, "PBE0-D3(BJ)": 0.53, "r²SCAN-D4": 0.35, "B2GP-PLYP-D3(BJ)": 0.55, "CCSD(T)": 0.52}, {"member": "e⁻ + SnHMe2 → SnHMe⁻ + CH3", "ωB97M-V": 0.81, "PBE0-D3(BJ)": 0.76, "r²SCAN-D4": 0.57, "B2GP-PLYP-D3(BJ)": 0.75, "CCSD(T)": 0.73}, {"member": "e⁻ + SnMe3 → SnMe2⁻ + CH3", "ωB97M-V": 0.95, "PBE0-D3(BJ)": 0.91, "r²SCAN-D4": 0.72, "B2GP-PLYP-D3(BJ)": 0.87, "CCSD(T)": 0.87}], "agreement": {"margin": 0.05, "all methods": {"on_each_member's_sign": {"agree": 3, "disagree": 0}, "on_each_pair's_order": {"agree": 3, "disagree": 0}}, "PBE0-D3(BJ) against ωB97M-V": {"on_each_member's_sign": {"agree": 3, "disagree": 0}, "on_each_pair's_order": {"agree": 3, "disagree": 0}, "mean_difference": -0.05, "mean_absolute_difference_as_percent_of_the_mean_size": 6.4, "mean_absolute_difference_in_changes_between_members_as_percent_of_their_mean_size": 5.6}, "r²SCAN-D4 against ωB97M-V": {"on_each_member's_sign": {"agree": 3, "disagree": 0}, "on_each_pair's_order": {"agree": 3, "disagree": 0}, "mean_difference": -0.237, "mean_absolute_difference_as_percent_of_the_mean_size": 30.2, "mean_absolute_difference_in_changes_between_members_as_percent_of_their_mean_size": 2.8}, "B2GP-PLYP-D3(BJ) against ωB97M-V": {"on_each_member's_sign": {"agree": 3, "disagree": 0}, "on_each_pair's_order": {"agree": 3, "disagree": 0}, "mean_difference": -0.06, "mean_absolute_difference_as_percent_of_the_mean_size": 7.7, "mean_absolute_difference_in_changes_between_members_as_percent_of_their_mean_size": 11.1}, "CCSD(T) against ωB97M-V": {"on_each_member's_sign": {"agree": 3, "disagree": 0}, "on_each_pair's_order": {"agree": 3, "disagree": 0}, "mean_difference": -0.0767, "mean_absolute_difference_as_percent_of_the_mean_size": 9.8, "mean_absolute_difference_in_changes_between_members_as_percent_of_their_mean_size": 2.8}}}]}